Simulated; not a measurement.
{"formula": "AlAs", "space_group": "F-43m", "property": "the electronic and static permittivities, Born charges and optical vibrations at Γ", "method": {"name": "the dielectric response, starting from the crystal as relaxed in HSE06", "program": "our DFT code", "run_in": "HSE06", "as_run": ["Our DFT code calculated the response to a field and the vibrations at Γ by perturbation theory in HSE06, for the relaxed crystal."], "by_quantity": ["birefringence: HSE06, of the electrons alone, at long wavelengths; in size", "refractive index: HSE06, of the electrons alone, at long wavelengths"], "in_general": "Perturbation theory gives the electronic permittivity and, except in most magnets, the Born charges. Where it can't take the ground state's functional, another stands in. Harmonic vibrations give the ions' part. Against measurements, r²SCAN's electronic permittivity was typically 5% off (HSE06's 2%), at worst 31% high or 66% low, and the top frequency 3%. Across 120 crystals, r²SCAN's static permittivity was typically 4% off below 20, and 21% above. Our DFT code gives the electrons' response and force constants. A repeat uses VASP. Our own scripts take slopes where runs give only forces or Berry phases, impose symmetry and sum rules, find the modes, and apply Gonze and Lee's formulas."}, "notes": ["Our DFT code calculated the response to a field and the vibrations at Γ by perturbation theory in HSE06, for the relaxed crystal."], "values": {"electronic_permittivity": 8.17, "static_permittivity": 10.1, "refractive_index": 2.858, "birefringence": 0, "lowest_optical_vibration_at_Γ_in_cm⁻¹": 361, "highest_vibration_at_Γ_without_the_longitudinal_shift_in_cm⁻¹": 361, "highest_vibration_at_Γ_with_the_longitudinal_shift_in_cm⁻¹": 402}, "structure": {"cell": {"a": 5.684}, "sites": [["Al", "4a", 0, 0, 0], ["As", "4c", 0.25, 0.25, 0.25]], "relaxed_in": "HSE06", "starting_structure": "a measured one from the Crystallography Open Database"}, "notes_on_the_results": {"notes": ["Electronic permittivity ε∞, with the ions held: 8.17. Well below the gap and above the vibrations, the mean gives a refractive index of 2.858.", "Born charges in e, as means over directions: Al +2.17, As −2.17.", "Static permittivity, with the ions free and the cell held: 10.1. The ions' part comes from the vibration at 361 cm⁻¹, whose kinetic energy is 74% Al and 26% As.", "Optical vibrations at Γ, without the longitudinal shift, in cm⁻¹: 361* (×3). Those marked * are infrared-active. With the field that a long polar wave brings, the highest frequency in any direction is 402 cm⁻¹."]}, "run_times": {"this_calculation": ["Our DFT code, HSE06 DFPT Γ-point phonons with their ground state (2 atoms, 7×7×7 k-mesh): 27 s on 16 vCPUs (Intel Xeon).", "Our DFT code, HSE06 single point (2 atoms, 5×5×5 k-mesh): 3 s on 16 vCPUs (Intel Xeon).", "Our DFT code, HSE06 DFPT permittivity and Born charges with their ground state (2 atoms, 5×5×5 k-mesh, 6×6×6 k-mesh for the field's response in a reduced basis, 3×3×3 k-mesh for the exact exchange in that response): 22 s on 16 vCPUs (Intel Xeon).", "Together these used 14 vCPU-minutes."]}}